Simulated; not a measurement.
{"material": "amorphous Si₈₇Al₁₃ oxynitride with 43% N", "nominal_atomic_percent": {"Al": 5.01, "N": 26.41, "O": 35.01, "Si": 33.56}, "how_its_cells_were_made": "The learned potential PET-MAD-S 1.6 cooled 6 melts of about 99 atoms (starting temperature 3600 to 4400 K) at 79 to 96 K/ps, with its pressure corrected to DFT's, to 45% of their starting temperature, and then to 300 K in a few ps. VASP, in r²SCAN+rVV10 without spin, then relaxed each glass's atoms and volume at 0 K. Springs kept the hot anions from pairing. So fast a quench leaves more disorder than a real glass has, and the composition may really crystallise or unmix.", "cell": "Number 3 of 6. One cell's values scatter about the glass's.", "atoms_in_the_cell": {"Al": 5, "N": 27, "O": 35, "Si": 34}, "structure": {"method": "A learned potential's quench, last relaxed in r²SCAN+rVV10 by our DFT code.", "cubic_cell_side_angstrom": 10.697, "positions_angstrom": {"Al": [[5.12, 10.55, 2.44], [10.67, 0.84, 2.15], [7.54, 1.14, 8.52], [0.13, 8.09, 9.66], [5.31, 2.82, 3.5]], "N": [[10.51, 1.14, 0.17], [5.29, 8.2, 7.33], [0.5, 2.99, 6.01], [8.81, 0.54, 2.06], [7.31, 9.24, 3.42], [7.55, 0.42, 10.2], [9.39, 5.14, 1.2], [2.7, 1.12, 5.49], [6.16, 1.18, 3.04], [3.88, 2.99, 2.34], [0.2, 7.65, 0.75], [5.55, 5.72, 6.43], [8.83, 2.24, 7.82], [5.9, 4.62, 3.91], [4.41, 7.21, 4.6], [4.77, 10.54, 5.83], [5.13, 2.76, 5.48], [2.23, 2.85, 0.34], [10.66, 0.56, 6.41], [0.8, 1.75, 8.65], [10.32, 6.71, 3.29], [1.33, 4.88, 2.21], [8.04, 6.79, 5.01], [4.09, 1.57, 7.94], [7.53, 4.35, 6.43], [2.26, 0.0, 9.86], [4.65, 10.06, 9.78]], "O": [[4.35, 4.2, 8.76], [6.12, 9.44, 1.18], [8.27, 7.62, 1.46], [3.91, 5.02, 0.56], [0.67, 7.24, 8.32], [8.39, 0.71, 4.7], [2.79, 6.26, 9.35], [8.25, 4.61, 9.18], [4.08, 9.35, 3.03], [3.77, 0.47, 1.34], [9.51, 4.36, 3.75], [8.37, 2.79, 0.35], [2.97, 6.94, 6.86], [7.33, 9.18, 6.04], [9.63, 9.13, 4.86], [10.12, 5.55, 5.94], [6.92, 8.53, 9.59], [4.84, 2.21, 10.48], [2.42, 9.02, 5.05], [0.97, 10.03, 2.02], [6.51, 10.67, 7.84], [5.42, 6.43, 9.51], [10.68, 2.62, 2.23], [0.29, 0.76, 4.04], [3.59, 5.6, 2.86], [10.44, 9.68, 9.2], [2.02, 7.64, 2.99], [10.59, 3.88, 9.99], [6.5, 2.71, 8.48], [1.5, 4.92, 7.44], [5.9, 7.0, 2.39], [1.64, 5.44, 4.82], [2.8, 9.89, 7.49], [7.57, 6.85, 7.83], [2.77, 8.6, 0.77]], "Si": [[1.3, 6.1, 3.37], [10.4, 4.16, 2.34], [9.08, 4.16, 10.52], [3.35, 9.99, 0.2], [3.5, 0.11, 8.65], [0.79, 4.67, 6.01], [7.64, 0.36, 3.26], [4.29, 1.53, 6.18], [5.92, 4.25, 5.58], [9.68, 6.78, 1.64], [1.36, 8.56, 1.61], [2.99, 4.4, 1.8], [10.44, 2.0, 7.34], [5.06, 6.03, 3.43], [1.96, 6.37, 7.98], [9.4, 5.83, 4.49], [4.13, 5.48, 9.76], [1.06, 1.5, 5.37], [3.33, 8.31, 3.92], [6.35, 9.91, 10.22], [8.7, 1.18, 0.51], [7.28, 6.07, 6.44], [5.96, 9.67, 6.71], [6.92, 8.23, 2.12], [3.62, 2.14, 0.9], [4.88, 2.7, 8.94], [6.25, 7.47, 8.58], [7.86, 3.63, 7.92], [0.59, 0.29, 9.55], [8.09, 8.52, 4.79], [0.81, 2.58, 10.22], [9.81, 0.03, 5.07], [4.48, 7.03, 6.31], [3.09, 10.19, 5.92]]}}, "density": {"method": "The volume that VASP's r²SCAN+rVV10 gave after the learned potential's quench.", "known_error": "It was 4% from the measured density (root mean square) in 45 oxide glasses and dense films.", "g_per_cm3": 2.75}, "thermal_conductivity": {"method": "Calculated by the harmonic theory of Allen and Feldman, in r²SCAN+rVV10 without spin, by our plane-wave PAW DFT code. That relaxed the cell's atoms again at its volume, to 0.003 eV/Å, and found its force constants by perturbation theory, at 500 eV and Γ. They were interpolated to 4×4×4 wavevectors, with the long-ranged forces of the Born charges. A mode's diffusivity sums its couplings to the others by the heat flux, and we gave that sum's delta function a Gaussian's standard deviation of 1.7 meV, which is four spacings of the lower half of the modes. The modes have Bose–Einstein statistics, and the structure is frozen at every temperature. Anharmonicity, the long free paths of sound waves, any electrons' heat and a film's interfaces are left out.", "known_error": "It usually reads low, and it failed its check on films. For about 55 bulk oxide glasses at room temperature, it gave a median 0.8 of the measured value, and 0.65 to 1.1 for eight in ten. About a quarter of those were measured as diffusivities, which we multiplied by our own heat capacities. For 19 oxide and nitride films the median was 0.8 too, but that range was 0.5 to 1.6, and it predicted the changes between one laboratory's films no better than assuming none. In–Zn and In–Ga–Zn oxides read 0.45 to 0.75, and no oxide of Hf or Zr could be checked. Other temperatures are nearly unchecked, and the cold values can be much lower still, as Si₃N₄'s was at 100 K.", "at_300_k_w_per_m_k": 1.13, "along_x_y_and_z_at_300_k_w_per_m_k": [1.07, 1.24, 1.09], "by_temperature_w_per_m_k": {"100 K": 0.451, "150 K": 0.7, "200 K": 0.887, "250 K": 1.03, "300 K": 1.13, "400 K": 1.28, "500 K": 1.37, "600 K": 1.43}}, "dielectric_response": {"method": "Perturbation theory in r²SCAN+rVV10 by our DFT code, on a shifted 2×2×2 mesh, with the ions' part from the harmonic modes at Γ. One soft mode can dominate that part in a cell.", "known_error": "These weren't themselves checked against measurements. In 356 oxide cells both constants were a median 2% above those of a method in VASP, whose static constant erred by about 25% against measured oxides. That one was 1.6 to 1.8 times too high for five of nine films with much La or Zr, and only 0.4 to 0.6 of the four highest measured constants, those of Nb₂O₅, SrTa₂O₆, LaLuO₃ and a bismuth borate.", "electronic_dielectric_constant": 3.03, "static_dielectric_constant": 6.45, "mean_born_charges_e": {"Al": 2.76, "N": -2.19, "O": -1.83, "Si": 3.22}}, "run_times": ["r²SCAN+rVV10 relaxation, perturbation theory with a field and Allen–Feldman sums in our DFT code (101 atoms): 365 s on 16 vCPUs (AMD EPYC)."]}